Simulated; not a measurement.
{"formula": "K2TlI3", "space_group": "Immm", "property": "relaxed structure and formation energy", "method": {"name": "r²SCAN+rVV10", "program": "our DFT code"}, "notes": ["A learned potential took the relaxation's first steps, and DFT finished it. No distortion of lower symmetry was looked for, except any that an order of spins or orbitals brings, so the crystal may be unstable against one.", "The values with spin–orbit coupling rest on a further run, with no atom moved. All the others leave it out. In our tests on six compounds, our DFT code and VASP differed by 0.01 eV per atom on average in the coupling's effect on the formation energy.", "The hull is built from a list of measured and predicted phases of these elements, in the same method. Most of those were relaxed by a learned potential and then loosely by DFT, which in a few left the potential's cell as it was.", "Without spin–orbit coupling, which lowers free atoms of Tl, Pb, Bi and Po, the cohesive energy is too high.", "A label such as I1 counts that element's sites, in the structure's order.", "The formation energy is relative to bcc K, hcp Tl and solid I₂.", "Our list of phases has no other structure of this formula, so none was compared.", "Without spin–orbit coupling, the gap in r²SCAN+rVV10 of a halide of Tl or Pb is typically about 10% too narrow.", "With spin–orbit coupling a gap in r²SCAN+rVV10 is usually too narrow, so it needn't be nearer the real one than the gap without."], "values": {"formation_energy_eV_per_atom": -1.362, "energy_above_hull_meV_per_atom": 8, "cohesive_energy_eV_per_atom": 2.79, "band_gap_eV": 3.64, "gap_is_direct": false, "least_direct_gap_eV": 3.66, "density_g_per_cm3": 4.3, "volume_Å3_per_atom": 42.71, "magnetic_order": "none", "formation_energy_with_spin_orbit_eV_per_atom": -1.324, "band_gap_with_spin_orbit_eV": 3.12, "least_direct_gap_with_spin_orbit_eV": 3.12, "dimensions_of_bonding": 3, "is_polar": false, "nearest_neighbours_Å": {"K–I": 3.49, "Tl–I": 3.49}, "neighbours": {"K": "6 I (4 at 3.49 and 2 at 3.50 Å) [KI₆ octahedron]", "Tl": "6 I (2 at 3.49 and 4 at 3.50 Å) [TlI₆ octahedron]", "I1": "4 K at 3.49 Å and 2 Tl at 3.49 Å", "I2": "4 K (2 at 3.49 and 2 at 3.50 Å) and 2 Tl at 3.50 Å"}, "lowest_mixture_of_other_formulas": [{"formula": "KI", "space_group": "Fm-3m", "share_of_atoms": 0.667, "formation_energy_eV_per_atom": -1.693, "structure_is_from": "the Materials Project"}, {"formula": "TlI", "space_group": "Cmcm", "share_of_atoms": 0.333, "formation_energy_eV_per_atom": -0.724, "structure_is_from": "the Materials Project"}], "energy_above_that_mixture_meV_per_atom": 8}, "structure": {"cell": {"a": 4.936, "b": 6.984, "c": 14.871}, "sites": [["K", "4i", 0, 0, 0.3341], ["Tl", "2a", 0, 0, 0], ["I", "2d", 0.5, 0, 0.5], ["I", "4j", 0.5, 0, 0.1674]], "relaxed_in": "r²SCAN+rVV10", "before_relaxation": {"source": "a calculated one from the Alexandria database", "space_group": "Immm", "cell": {"a": 5.054, "b": 7.125, "c": 15.161}, "sites": [["K", "4i", 0, 0, 0.3339], ["Tl", "2a", 0, 0, 0], ["I", "2d", 0.5, 0, 0.5], ["I", "4j", 0.5, 0, 0.1664]]}}, "notes_on_the_results": {"notes": ["Through its 6 I, Tl shares edges with 2 Tl, and corners with 2 Tl (Tl–I–Tl 180°). That count leaves out K.", "The relaxed crystal is itself among the listed phases, one from Alexandria.", "No moments survive from a start with parallel spins.", "The band gap is indirect, from a point near k = (0.17, 0.5, 0.5) to the zone-boundary point k = (0, 0.5, 0.5). At their nearest, the two edges' k-points lie 0.21 Å⁻¹ apart. The least direct gap lies at the zone-boundary point k = (0, 0.5, 0.5). Here k is in the reciprocal axes of the conventional cell."], "on_the_method": {"known_error": "On compounds with a large volume per atom in our tests, it missed measured formation enthalpies by 0.06 eV per atom and volumes by 1.7% on average. Its competing phases and elements may have used any of our builds. Put on one zero, their energies agreed within 0.13 meV per atom in nine of ten, but about one magnetic run in fifty ended in another state."}}, "run_times": {"relaxation_and_ground_state": ["The learned potential PET-MAD, first guess at the structure, which DFT may not use (6 atoms): 12 s on 4 vCPUs (AMD EPYC).", "Our DFT code, r²SCAN+rVV10 single point, 2 runs (6 atoms): 5 s (24 k-points) and 11 s (48 k-points, spin-polarised) on 4 vCPUs (Intel Xeon).", "Our DFT code, r²SCAN+rVV10 relaxation (6 atoms, 48 k-points, 5 steps): 17 s on 4 vCPUs (Intel Xeon).", "Our DFT code, r²SCAN+rVV10 relaxation (6 atoms, 144 k-points, 4 steps): 11 s on 16 vCPUs (Intel Xeon).", "Our DFT code, r²SCAN+rVV10 single point with band energies, 2 runs (6 atoms, 48 k-points): 8 s (bands at 19 k-points) and 17 s (bands at 44 k-points) on 4 vCPUs (Intel Xeon).", "Our DFT code, r²SCAN+rVV10+SOC single point with band energies (6 atoms, 24 k-points, bands at 10 k-points): 9 s on 4 vCPUs (Intel Xeon).", "Our DFT code, r²SCAN+rVV10+SOC single point with band energies (6 atoms, 24 k-points, with a search for the band edges over many further k-points): 7.5 min on 16 vCPUs (AMD EPYC).", "Together these used 2.1 vCPU-hours."]}}